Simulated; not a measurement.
{"material": "amorphous Hf₀.₈Si₀.₂O₂ on InGaAs₂", "family": "amorphous insulators on silicon, germanium and other cubic channels", "design": {"channel": "InGaAs2", "host": "Hf", "guest": "Si", "share": 0.2, "nitrogen": 0}, "what": "one cell of amorphous Hf₀.₈Si₀.₂O₂", "formula": "Hf28O70Si7", "method": "Quenched from the melt with the learned potential PET-MAD, which also gave the vibrations, and relaxed with its cell in r²SCAN (our DFT code). The gap with vibrations is from one snapshot, so its difference from the gap at rest is noisy. A gap is at Γ. It passes over one filled level for every 20 anions, and up to as many empty ones that are spread over fewer than ten atoms. The optical permittivity is from r²SCAN in VASP.", "check_against_measurements": {"summary": "This method failed its check, against internal photoemission from one group on 12 channels and photoemission from seven groups on silicon. Between channels, a change in the insulator's conduction edge over the channel's valence edge was 0.68 eV off (root mean square), where 0.5 was allowed and predicting no change gives 0.70. A change of insulator was 0.69 eV off for electrons, against 0.64, and 0.87 for holes, against 0.92. Without silica, both were about twice as far off as predicting no change. Against internal photoemission, the conduction edges of insulators other than silica lay 0.5 eV too low on silicon, on average, and 0.5 eV too high on germanium. Barriers for holes were 0.7 eV too high on average, and Al₂O₃'s and HfO₂'s on silicon 0.9 to 2.3 eV too high. Nine of the alloy channels weren't compared, SiGe among them. The channel's gap, which the barrier for electrons subtracts, is unchecked, as are the density, the permittivity and the bonds.", "properties": {}}, "caveats": ["By our own rule, a cell is partly crystallised if its cations' strongest Bragg peak is over half a perfect crystal's. Glassy ones have 0.15 to 0.4 of it, and some lie between.", "The hybrid's gaps of these glasses can miss those of real films by about 2 eV either way. Silica's is 9.9 eV against a measured 8.9 (Afanas'ev and Stesmans, 2000)."], "quench_ps": 13.8, "partly_crystallised": false, "density_g_cm3": 7.239, "optical_permittivity_zz": 3.433, "gap_ev": {"r2scan": 4.661, "hse06": 5.772, "dielectric_dependent_pbe0": 6.93, "dielectric_dependent_pbe0_with_vibrations": 6.595}, "cations": {"Hf": {"anions_around": 6.286, "median_bond_angstrom": 2.106}, "Si": {"anions_around": 4.143, "median_bond_angstrom": 1.634}}, "largest_force_left_ev_angstrom": 0.047, "structure_from_learned_potential": {"lattice_angstrom": [[11.418, 0.0, 0.0], [0.0, 11.418, 0.0], [0.0, 0.0, 11.418]], "sites_fractional": [["O", 0.9165, 0.7112, 0.8195], ["O", 0.3108, 0.3792, 0.4665], ["O", 0.5703, 0.293, 0.4035], ["O", 0.6112, 0.8054, 0.1878], ["O", 0.2864, 0.5346, 0.6762], ["O", 0.2425, 0.6988, 0.4706], ["Hf", 0.9458, 0.1569, 0.7975], ["Hf", 0.6617, 0.9519, 0.5053], ["Hf", 0.1147, 0.5223, 0.6076], ["Hf", 0.4181, 0.8573, 0.1577], ["Hf", 0.4639, 0.4288, 0.3958], ["Hf", 0.5925, 0.6744, 0.317], ["Hf", 0.1851, 0.8264, 0.588], ["O", 0.0565, 0.5197, 0.7801], ["O", 0.1006, 0.1213, 0.7209], ["O", 0.357, 0.6014, 0.8719], ["Hf", 0.0401, 0.1614, 0.0958], ["O", 0.1466, 0.3526, 0.6208], ["O", 0.0945, 0.0258, 0.2142], ["Hf", 0.2357, 0.1715, 0.8276], ["O", 0.9241, 0.618, 0.3617], ["O", 0.9688, 0.3387, 0.0672], ["Si", 0.824, 0.1781, 0.5153], ["Hf", 0.6976, 0.3423, 0.2792], ["O", 0.4761, 0.2235, 0.6868], ["O", 0.3035, 0.0993, 0.9708], ["O", 0.283, 0.7585, 0.7086], ["O", 0.439, 0.6911, 0.2297], ["O", 0.7954, 0.7419, 0.0691], ["O", 0.5953, 0.4897, 0.2787], ["Si", 0.3393, 0.9719, 0.9176], ["Hf", 0.7484, 0.1218, 0.1063], ["O", 0.3845, 0.0207, 0.2296], ["Hf", 0.6149, 0.5697, 0.6178], ["O", 0.0791, 0.427, 0.2497], ["O", 0.221, 0.8919, 0.9063], ["O", 0.9932, 0.574, 0.1099], ["O", 0.0737, 0.0367, 0.4489], ["Hf", 0.4213, 0.0507, 0.6155], ["O", 0.0309, 0.8346, 0.0353], ["O", 0.3914, 0.3198, 0.2678], ["O", 0.4416, 0.9089, 0.9899], ["O", 0.2871, 0.9581, 0.5291], ["Hf", 0.8126, 0.3452, 0.9625], ["O", 0.8613, 0.0059, 0.7839], ["O", 0.8668, 0.1648, 0.9758], ["O", 0.172, 0.2388, 0.1636], ["Hf", 0.9539, 0.9819, 0.3206], ["O", 0.2381, 0.6167, 0.2732], ["O", 0.2834, 0.1801, 0.627], ["Hf", 0.9516, 0.4211, 0.391], ["O", 0.2694, 0.1533, 0.3837], ["O", 0.2569, 0.8112, 0.1105], ["Si", 0.052, 0.4471, 0.1128], ["O", 0.3305, 0.8363, 0.3295], ["O", 0.1086, 0.5043, 0.4387], ["O", 0.3544, 0.0183, 0.7802], ["O", 0.0828, 0.1665, 0.9245], ["O", 0.8913, 0.1159, 0.2045], ["O", 0.1699, 0.4435, 0.0339], ["Hf", 0.8555, 0.6704, 0.5125], ["O", 0.5151, 0.0623, 0.4554], ["O", 0.674, 0.2629, 0.8761], ["O", 0.9227, 0.4977, 0.5732], ["O", 0.1413, 0.6715, 0.9456], ["O", 0.2794, 0.3428, 0.8187], ["Hf", 0.2242, 0.9842, 0.339], ["Hf", 0.2122, 0.315, 0.3117], ["Hf", 0.939, 0.6891, 0.9943], ["Si", 0.3635, 0.647, 0.7385], ["O", 0.5664, 0.9557, 0.6454], ["O", 0.0615, 0.276, 0.4087], ["Hf", 0.0961, 0.6668, 0.3589], ["Si", 0.7411, 0.8476, 0.143], ["O", 0.6104, 0.8156, 0.422], ["Hf", 0.2062, 0.5137, 0.8851], ["O", 0.8151, 0.0555, 0.439], ["Hf", 0.3397, 0.3514, 0.6412], ["O", 0.771, 0.6459, 0.6719], ["O", 0.9379, 0.1858, 0.5999], ["O", 0.447, 0.6154, 0.4206], ["Hf", 0.9031, 0.8557, 0.7182], ["O", 0.0605, 0.8939, 0.6837], ["O", 0.5023, 0.4328, 0.585], ["Hf", 0.1172, 0.1775, 0.5486], ["O", 0.078, 0.844, 0.3516], ["O", 0.7156, 0.1686, 0.6074], ["O", 0.8256, 0.8792, 0.2553], ["O", 0.8347, 0.518, 0.9296], ["O", 0.0366, 0.6992, 0.558], ["O", 0.7172, 0.9612, 0.0621], ["Si", 0.3372, 0.6903, 0.3467], ["O", 0.8147, 0.2917, 0.4291], ["O", 0.8194, 0.8445, 0.5583], ["O", 0.7168, 0.3045, 0.1057], ["Hf", 0.467, 0.1571, 0.3123], ["Hf", 0.8728, 0.5212, 0.7584], ["Hf", 0.6367, 0.2807, 0.7139], ["O", 0.8917, 0.3299, 0.7978], ["O", 0.6928, 0.6014, 0.4615], ["O", 0.7009, 0.4449, 0.7104], ["O", 0.8388, 0.4329, 0.2641], ["O", 0.4949, 0.6639, 0.6933], ["O", 0.6238, 0.1519, 0.2324], ["Si", 0.1663, 0.8022, 0.0021]]}, "structure_after_r2scan": {"lattice_angstrom": [[11.242, 0.347, -0.304], [0.347, 11.103, -0.088], [-0.304, -0.088, 11.624]], "sites_fractional": [["O", 0.9195, 0.7107, 0.8151], ["O", 0.3201, 0.3798, 0.4742], ["O", 0.5775, 0.2855, 0.4058], ["O", 0.6111, 0.7968, 0.1966], ["O", 0.2961, 0.5206, 0.6777], ["O", 0.2245, 0.6855, 0.4564], ["Hf", 0.9522, 0.1593, 0.8136], ["Hf", 0.6744, 0.9577, 0.5116], ["Hf", 0.1215, 0.5534, 0.6045], ["Hf", 0.4126, 0.8438, 0.1571], ["Hf", 0.4675, 0.4281, 0.405], ["Hf", 0.5995, 0.6613, 0.3221], ["Hf", 0.1543, 0.8433, 0.543], ["O", 0.0686, 0.5194, 0.7702], ["O", 0.105, 0.1444, 0.7361], ["O", 0.3431, 0.6175, 0.8665], ["Hf", 0.0388, 0.1668, 0.1045], ["O", 0.1517, 0.3578, 0.6134], ["O", 0.0967, 0.021, 0.2222], ["Hf", 0.2466, 0.1652, 0.8415], ["O", 0.9127, 0.6182, 0.3681], ["O", 0.9617, 0.3526, 0.0717], ["Si", 0.823, 0.1778, 0.5138], ["Hf", 0.6953, 0.3356, 0.2743], ["O", 0.4827, 0.2095, 0.682], ["O", 0.3246, 0.0786, 0.9765], ["O", 0.2358, 0.734, 0.6761], ["O", 0.438, 0.6835, 0.2409], ["O", 0.7856, 0.749, 0.0573], ["O", 0.5846, 0.4832, 0.2765], ["Si", 0.3508, 0.9477, 0.9144], ["Hf", 0.7428, 0.1271, 0.0951], ["O", 0.3937, 0.0106, 0.2325], ["Hf", 0.6086, 0.5819, 0.6189], ["O", 0.0706, 0.4441, 0.2525], ["O", 0.2235, 0.8823, 0.8963], ["O", 0.0072, 0.603, 0.1285], ["O", 0.0927, 0.026, 0.4522], ["Hf", 0.4252, 0.0326, 0.6192], ["O", 0.0209, 0.8553, 0.0115], ["O", 0.389, 0.326, 0.2752], ["O", 0.4461, 0.8672, 0.9916], ["O", 0.3023, 0.9415, 0.5236], ["Hf", 0.8035, 0.359, 0.9578], ["O", 0.8729, 0.0085, 0.7885], ["O", 0.8669, 0.1722, 0.9774], ["O", 0.1671, 0.244, 0.1818], ["Hf", 0.9538, 0.9803, 0.3178], ["O", 0.2588, 0.5735, 0.2829], ["O", 0.2826, 0.1653, 0.6328], ["Hf", 0.9388, 0.4246, 0.4044], ["O", 0.2904, 0.1606, 0.3841], ["O", 0.2462, 0.8104, 0.1063], ["Si", 0.0497, 0.4582, 0.1137], ["O", 0.3098, 0.8262, 0.3254], ["O", 0.1045, 0.5031, 0.4397], ["O", 0.3684, 0.9996, 0.7835], ["O", 0.0943, 0.1592, 0.9422], ["O", 0.8873, 0.1228, 0.2007], ["O", 0.161, 0.4453, 0.0316], ["Hf", 0.8348, 0.6893, 0.5084], ["O", 0.5178, 0.0537, 0.4545], ["O", 0.6698, 0.2819, 0.8595], ["O", 0.923, 0.5043, 0.5746], ["O", 0.1303, 0.6703, 0.9483], ["O", 0.2881, 0.3359, 0.8266], ["Hf", 0.2397, 0.9987, 0.3388], ["Hf", 0.2104, 0.3346, 0.327], ["Hf", 0.9337, 0.6982, 0.9878], ["Si", 0.3462, 0.6508, 0.7316], ["O", 0.5813, 0.9385, 0.6424], ["O", 0.0608, 0.2744, 0.4096], ["Hf", 0.0845, 0.6382, 0.3192], ["Si", 0.7279, 0.8505, 0.1398], ["O", 0.6724, 0.7947, 0.4299], ["Hf", 0.2085, 0.5104, 0.8857], ["O", 0.8234, 0.0576, 0.4309], ["Hf", 0.3386, 0.3401, 0.6444], ["O", 0.7614, 0.6637, 0.6638], ["O", 0.936, 0.1865, 0.6036], ["O", 0.4571, 0.6235, 0.4353], ["Hf", 0.932, 0.8591, 0.7172], ["O", 0.0753, 0.9237, 0.6703], ["O", 0.5144, 0.4226, 0.5971], ["Hf", 0.1111, 0.1857, 0.5621], ["O", 0.049, 0.8209, 0.3648], ["O", 0.7132, 0.1584, 0.5964], ["O", 0.8253, 0.8868, 0.2417], ["O", 0.8498, 0.5308, 0.9286], ["O", 0.0121, 0.7127, 0.5825], ["O", 0.6856, 0.9676, 0.0638], ["Si", 0.3328, 0.6795, 0.3531], ["O", 0.8091, 0.2972, 0.4353], ["O", 0.8322, 0.8687, 0.5712], ["O", 0.709, 0.3132, 0.096], ["Hf", 0.4713, 0.1569, 0.3134], ["Hf", 0.8782, 0.5299, 0.7518], ["Hf", 0.6349, 0.2906, 0.6959], ["O", 0.8964, 0.3355, 0.8055], ["O", 0.6886, 0.5713, 0.4653], ["O", 0.7083, 0.4577, 0.711], ["O", 0.8329, 0.4282, 0.2656], ["O", 0.4774, 0.6745, 0.6939], ["O", 0.6244, 0.1592, 0.2246], ["Si", 0.159, 0.8069, 0.9918]]}, "run_times": ["r²SCAN and HSE06 on the channel's crystal in our DFT code (8 atoms): 279 s on 16 vCPUs (AMD EPYC).", "melt, quench and vibrations of the glass with PET-MAD, 6 runs (105 atoms): 2,193 to 2,435 s each on 4 vCPUs (AMD EPYC).", "r²SCAN relaxation of the glass in our DFT code, 6 runs (105 atoms): 224 to 977 s each on 16 vCPUs (AMD EPYC, Intel Xeon).", "levels of the glass in our DFT code, once with HSE06 and twice with dielectric-dependent PBE0, 6 runs (105 atoms): 405 to 776 s each on 16 vCPUs (AMD EPYC, Intel Xeon).", "melt and quench of the insulator on the channel with PET-MAD, 10 runs (235 atoms): 498 to 1,116 s each on 16 vCPUs (AMD EPYC, Intel Xeon).", "r²SCAN relaxation of the stack in our DFT code, 10 runs (235 atoms): 388 to 716 s each on 16 vCPUs (Intel Xeon)."]}